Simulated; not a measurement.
{"series": "Si3H8* → SiH3SiH2SiH2* + H* on tetragonal MoSi₂(112)", "what_changes": "the layer that covers the face", "about": "These values are gathered from the members' own records, and the series may have further members that aren't given here. A pair of members is compared in the methods that have both. The methods disagree on it if two put it in opposite orders, each by more than any stated margin, and it's otherwise too close to tell if one is within that margin. Signs are counted likewise. A percentage is null where the mean size is within the margin. Agreement between methods doesn't show that they're right.", "quantities": [{"quantity": "the top above the free molecule, in eV", "methods_and_checks": ["Plane-wave PAW DFT. rev-vdW-DF2 made the structures and vibrations, from starts that learned potentials proposed, and r²SCAN+rVV10, optB88-vdW and RPBE are single points on those structures. optB88-vdW is close kin to rev-vdW-DF2, so their agreement shows little. RPBE has no dispersion, so it binds large fragments too weakly, to the slab and to each other. A star marks what is adsorbed. Energies are electronic, with no zero-point energy unless they say so. PET-MAD ran with D3 dispersion. A covered cell keeps its whole layer, and no barrier to getting through that is counted. Against 15 barriers of small molecules on Ru, Rh, Ir and NiAl, derived from measurements (three are those of functionals that match molecular beams, one of them RPBE), the mean absolute error was 0.41 eV (46% of the mean size) in rev-vdW-DF2, 0.50 (55%) in r²SCAN+rVV10, 0.35 (39%) in optB88-vdW and 0.16 (18%) in RPBE. On average rev-vdW-DF2 put the 7 from the gas 0.56 eV (77%) too low, the 5 splittings on the surface 0.29 eV (31%) too low and the 3 recombinations 0.28 eV (22%) too high. In rev-vdW-DF2, 29 differences between them of over 0.2 eV (0.87 on average) were 58% off, and 86% had the right sign. So rev-vdW-DF2 missed our pass mark (0.2 eV and 25%, with differences under 50% off and 85% right in sign). RPBE met it. Trends between faces are barely tested. No measured case had a halogen, a precursor or a large ligand, or was on Mo or a silicide. That check is of clean faces. Among spectators only two values were checked, water's binding among O on Ru and CO's barrier to burning among O on Rh (with 0.44 of a layer, against the measured 0.5), and the mean absolute error was 0.18 eV (20% of the mean size) in rev-vdW-DF2, 0.33 (37%) in r²SCAN+rVV10, 0.18 (21%) in optB88-vdW and 0.27 (30%) in RPBE. These are too few for a pass."], "members": [{"member": "none", "rev-vdW-DF2": -0.24, "r²SCAN+rVV10": -0.21, "optB88-vdW": -0.25, "RPBE": 0.74}, {"member": "C6H6*, 3 in the cell, or 1.8 a nm² (C6H6 is benzene, C6H6)", "note": "Its own record lists doubts.", "rev-vdW-DF2": 0.06, "r²SCAN+rVV10": 0.12, "optB88-vdW": -0.01}, {"member": "(CH3)3CN*, 4 in the cell, or 2.4 a nm²", "rev-vdW-DF2": 0.51, "r²SCAN+rVV10": 0.51, "optB88-vdW": 0.4, "RPBE": 1.67}, {"member": "(Cp)*, 6 in the cell, or 3.6 a nm² (Cp is cyclopentadienyl, C5H5)", "note": "Its own record lists doubts. ", "rev-vdW-DF2": 0.68, "optB88-vdW": 0.61, "RPBE": 2.1}, {"member": "N(CH3)2*, 5 in the cell, or 4.0 a nm²", "rev-vdW-DF2": 0.4, "r²SCAN+rVV10": 0.35, "optB88-vdW": 0.32, "RPBE": 1.82}, {"member": "PF3*, 5 in the cell, or 4.0 a nm²", "note": "Its own record lists doubts. ", "r²SCAN+rVV10": -0.17, "optB88-vdW": -0.21, "RPBE": 0.76}, {"member": "I*, 7 in the cell, or 5.6 a nm²", "note": "Its own record lists doubts. ", "optB88-vdW": 0.64, "RPBE": 2.48}, {"member": "Br*, 8 in the cell, or 6.5 a nm²", "note": "Its own record lists doubts. ", "r²SCAN+rVV10": 0.61, "optB88-vdW": 0.57, "RPBE": 2.11}, {"member": "Cl*, 10 in the cell, or 8.1 a nm²", "note": "Its own record lists doubts. ", "rev-vdW-DF2": 1.11, "r²SCAN+rVV10": 1.1, "optB88-vdW": 1.11, "RPBE": 2.55}, {"member": "CO*, 12 in the cell, or 9.7 a nm²", "note": "Its own record lists doubts. ", "r²SCAN+rVV10": -0.03, "optB88-vdW": 0.12, "RPBE": 2.06}, {"member": "O*, 15 in the cell, or 12.1 a nm²", "note": "The saddle's mode hardly changes the reacting Si–H distance, so it's mainly another motion, such as a turn, a slide or an approach to the slab. Its own record lists doubts. ", "rev-vdW-DF2": -0.01, "optB88-vdW": -0.02, "RPBE": 1.17}, {"member": "F*, 18 in the cell, or 14.5 a nm²", "note": "Its own record lists doubts. ", "r²SCAN+rVV10": 1.02, "optB88-vdW": 0.96, "RPBE": 2.49}, {"member": "Si*, 21 in the cell, or 16.9 a nm²", "note": "Its own record lists doubts. ", "rev-vdW-DF2": -0.14, "r²SCAN+rVV10": -0.09, "optB88-vdW": -0.19, "RPBE": 1.06}]}]}